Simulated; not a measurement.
{"property": "formation energy and charge levels of a defect in a 2D semiconductor or insulator", "host": "monolayer SnO (litharge type)", "formula": "SnO", "defect": "F on a site of O", "symbol": "F_O", "series": ["Atoms on a site of O, in monolayer SnO, with what is put in changing", "Monolayers with F on the site of an anion, with the host changing"], "method": "Plane-wave PAW DFT in our DFT code, on a free-standing monolayer that repeats only in its plane, with no symmetry and no vibrations. r²SCAN+rVV10 made 76 rough relaxations in a cell of 64 sites at one k-point, from different sites, remade bonds, random moves and net spins, and from the lowest neutral shapes among 120 relaxations in the learned potential PET-MAD and in another. r²SCAN+rVV10 relaxed the lowest few at each charge in the main cell of 100 sites at Γ, and HSE06, which has no dispersion here, relaxed the lowest few of those, and each charge's shape at the next. r²SCAN+rVV10 also tried HSE06's lowest. rev-vdW-DF2 relaxed only r²SCAN+rVV10's lowest, or failing that HSE06's. Each of these three functionals has its own lattice, which is held. Forces were brought under 0.025 eV/Å. The charges from −2 to +2 were tried. The screened hybrid is a single point on HSE06's structure. It is r²SCAN with a share of exact exchange that follows the sheet's calculated screening, from 21% at short range to 100% at long range. Spin–orbit coupling is only in the values that name it, which are single points with any moment along the normal. Each listed charge's lowest state in the main cell was tested by our DFT code's search for lower electronic states. A charged cell is corrected to a lone defect by our own form of the dielectric-slab correction (after Komsa and others, Phys. Rev. X 4, 031044), with r²SCAN+rVV10's static polarisabilities and the far atoms' potentials.", "lab_check_and_known_error": "This kind missed its lab check for levels, sites and ionisation energies, and passed it for the type of doping. The levels were measured by tunnelling in Mo and W dichalcogenides on substrates, while these sheets are free, and are themselves uncertain by 0.1 to 0.35 eV. With spin–orbit shifts added, HSE06's one-electron levels missed 21 measured depths by 0.30 eV on average (14% of the gap, against a mark of 10%), mostly by being shallower, and ordered 87% of clearly different pairs rightly. Its charge transition levels missed 12 by 0.29 eV (15%), the screened hybrid's by 0.27 (14%), and both ordered only 55% rightly. HSE06 had the measured type of doping in 24 of 26 cases, and the site, shape or spin in 10 of 14, some of them measured on thicker crystals, and two hosts' ionisation energies missed by 3% on average. Before doubtful measurements were set aside those were 25 of 29, 10 of 15 and, for three hosts, 6%. No formation energy was checked against a measurement. In r²SCAN+rVV10, and mostly in Mo and W dichalcogenides, a cell about twice as large moved formation energies and levels by 0.02 eV on average (under 1% of the mean energy or gap), though a shallow carrier's can move by 0.2. In that functional VASP repeated 49 formation energies to 0.02 eV on average (0.7% of their mean size), and 99 levels to under 0.01 eV (0.3% of the gap). In 59 cases from across this kind, a search with three times the starts found an HSE06 state that was over 0.1 eV lower (4% of a typical gap) at 10 of 195 charges, by up to 0.85 eV, though at none in a Mo or W dichalcogenide.", "definitions": "A defect counts as named while its guests stay near their sites and no other atom leaves its own by most of a bond. Other defects of the same atoms, such as swaps, weren't searched in full. Charge transition levels are thermodynamic, between the lowest shapes and spins found at each charge, and include the weakly screened energy of charging a sheet in vacuum. Of the band gaps, only the screened hybrid's and G₀W₀'s have that energy too, so a level just beyond another method's edge (a negative depth) can be inside a free sheet's gap. The screened hybrid's depths can be a few tenths of an eV too large, as its gap is mostly wider than G₀W₀'s and lacks spin–orbit coupling. A substrate or a dielectric would narrow the gap, and make donors and acceptors shallower. A carrier spreads over the cell if its mean weight on the outer half of the atoms is over 60% of that on all. A charge that is only such a carrier isn't counted, and a method that doesn't hold a charge has no value for its levels. A defect that is positive at mid-gap acts as a donor, and one that is negative as an acceptor, while a neutral one may still be a deep trap. There two charges are given where a level lies within 0.1 eV, and a neutral defect's spread carrier counts as given up. The screening length is 2π times the in-plane polarisability. One-electron levels are Kohn–Sham eigenvalues above that method's valence band, aligned by the far atoms with no charge correction. They're among the ten bands on either side of the last filled one, less those that spread over the cell. Without spin or spin–orbit coupling each holds two electrons. HSE06's solid reservoirs have r²SCAN+rVV10's cells, which are scaled to its own minimum unless they hold layers, chains or molecules. In a limit that is rich in one of the host's elements, the monolayer sets the other's, and no further compound is considered. A method in which the monolayer is unstable against its elements has no such limits. Heights count from the bent sheet, and nearest atoms are in Å from the defect's middle, with z along the normal. Moments are Hirshfeld's. A small v is a vacancy.", "notes": ["The defects' structures include a slight distortion of the whole sheet.", "At the charge +2, r²SCAN+rVV10 didn't hold a further hole at the defect.", "In the screened hybrid the charge -2 isn't listed as stable, since it's the lowest only at Fermi levels where the perfect sheet itself traps carriers, or within 0.05 eV of those."], "host_values": {"lattice_constants_Å": {"HSE06": [3.778], "r²SCAN+rVV10": [3.755], "rev-vdW-DF2": [3.815]}, "bonds_in_HSE06_Å": {"Sn–O": [2.22]}, "band_gap_eV": {"HSE06": 3.99, "screened hybrid": 5.62, "r²SCAN+rVV10": 3.42, "rev-vdW-DF2": 3.05, "r²SCAN+rVV10 with spin–orbit coupling": 3.41, "G₀W₀ from r²SCAN, on HSE06's structure": 5.5}, "valence_band_from_the_vacuum_eV": {"HSE06": -6.1, "screened hybrid": -7.05, "r²SCAN+rVV10": -5.85, "rev-vdW-DF2": -5.58, "r²SCAN+rVV10 with spin–orbit coupling": -5.86}, "static_screening_length_in_r²SCAN+rVV10_Å": 35.6, "carriers_trapped_by_the_perfect_sheet": {"about": "In the same cells and methods, the sheet with no defect was searched for a pair of holes or of electrons that traps itself, from joined atoms and broken bonds, and in HSE06 for a single carrier, from a few distortions. A positive depth means that they are lower trapped than in the band, and a negative one that the state is metastable. No barrier to trapping was calculated, and none of this was checked against a measurement.", "states": [{"carriers": "an electron", "structure_in_HSE06": "Of the host's atoms, these have drawn apart: O–Sn from 2.22 to 3.40 Å (×2). The sheet bends by 0.2 Å across the cell. The largest moment is 0.62 μB, on Sn.", "transition": "(0/-1)", "below_the_conduction_band_eV": {"HSE06": 0.28, "screened hybrid": 0.99}}, {"carriers": "two electrons", "structure_in_HSE06": "Of the host's atoms, these have drawn together: Sn–Sn from 3.78 to 2.96 Å. Of the host's atoms, these have drawn apart: O–Sn from 2.22 to 3.37 Å (×2) and O–Sn from 2.22 to 3.41 Å (×2). The sheet bends by 0.2 Å across the cell.", "transition": "(0/-2)", "below_the_conduction_band_eV": {"HSE06": 0.14, "screened hybrid": 0.84, "r²SCAN+rVV10": -0.21}}, {"carriers": "a hole", "structure_in_HSE06": "No bond is made or broken. The largest moment is 0.52 μB, on Sn.", "transition": "(+1/0)", "above_the_valence_band_eV": {"HSE06": 0.01, "screened hybrid": 0.78}}, {"carriers": "two holes", "structure_in_HSE06": "One O lies 0.25 Å from the sheet's middle plane, with 1 O at 1.45 Å and 2 Sn at 2.18 and 2.20 Å. A site of O is empty, and around it Sn–Sn is 3.74, 3.85, 3.89, 4.02, 4.16 and 4.33 Å, against 3.54 and 3.78 Å in the perfect sheet. Of the host's atoms, these have drawn apart: O–Sn from 2.22 to 2.68 Å and O–Sn from 2.22 to 2.90 Å. The sheet bends by 0.3 Å across the cell.", "transition": "(+2/0)", "above_the_valence_band_eV": {"HSE06": -1.02, "screened hybrid": -0.39, "r²SCAN+rVV10": -1.55}}]}, "formation_energy_eV_per_formula_unit": {"HSE06": -2.35, "r²SCAN+rVV10": -2.63, "rev-vdW-DF2": -2.62}}, "formation_energy_when_neutral_eV": {"from F₂ gas and O₂ gas": {"HSE06": 0.29, "r²SCAN+rVV10": 0.31, "rev-vdW-DF2": 0.29}, "on the two limits": "They are lower bounds, since a guest's own compounds with the host's elements may form first, which can raise them by several eV.", "Sn-rich, with F from F₂ gas": {"HSE06": -2.07, "r²SCAN+rVV10": -2.32, "rev-vdW-DF2": -2.34}, "O-rich, with F from F₂ gas": {"HSE06": 0.29, "r²SCAN+rVV10": 0.31, "rev-vdW-DF2": 0.29}}, "charge_with_the_Fermi_level_at_mid_gap": {"HSE06": "+1", "screened hybrid": "+1", "r²SCAN+rVV10": "+1", "rev-vdW-DF2": "+1"}, "charges_stable_within_the_gap": {"HSE06": [1, 0, -1], "screened hybrid": [1, 0, -1]}, "charge_transition_levels": [{"transition": "(+1/0)", "from_the_vacuum_eV": {"HSE06": -3.73, "screened hybrid": -3.8, "r²SCAN+rVV10": -3.93, "rev-vdW-DF2": -3.78, "r²SCAN+rVV10 with spin–orbit coupling": -3.95}, "above_the_valence_band_eV": {"HSE06": 2.37, "screened hybrid": 3.25, "r²SCAN+rVV10": 1.92, "rev-vdW-DF2": 1.81, "r²SCAN+rVV10 with spin–orbit coupling": 1.91}, "below_the_conduction_band_eV": {"HSE06": 1.62, "screened hybrid": 2.37, "r²SCAN+rVV10": 1.49, "rev-vdW-DF2": 1.24, "r²SCAN+rVV10 with spin–orbit coupling": 1.49}}, {"transition": "(0/-1)", "from_the_vacuum_eV": {"HSE06": -3.13, "screened hybrid": -3.15, "r²SCAN+rVV10": -3.13, "rev-vdW-DF2": -3.09, "r²SCAN+rVV10 with spin–orbit coupling": -3.16}, "above_the_valence_band_eV": {"HSE06": 2.97, "screened hybrid": 3.91, "r²SCAN+rVV10": 2.72, "rev-vdW-DF2": 2.49, "r²SCAN+rVV10 with spin–orbit coupling": 2.7}, "below_the_conduction_band_eV": {"HSE06": 1.02, "screened hybrid": 1.71, "r²SCAN+rVV10": 0.7, "rev-vdW-DF2": 0.56, "r²SCAN+rVV10 with spin–orbit coupling": 0.71}}, {"transition": "(-1/-2)", "from_the_vacuum_eV": {"HSE06": -2.03, "screened hybrid": -2.17, "r²SCAN+rVV10": -2.03, "rev-vdW-DF2": -1.89, "r²SCAN+rVV10 with spin–orbit coupling": -2.06}, "above_the_valence_band_eV": {"HSE06": 4.07, "screened hybrid": 4.89, "r²SCAN+rVV10": 3.82, "rev-vdW-DF2": 3.69, "r²SCAN+rVV10 with spin–orbit coupling": 3.8}, "below_the_conduction_band_eV": {"HSE06": -0.08, "screened hybrid": 0.73, "r²SCAN+rVV10": -0.4, "rev-vdW-DF2": -0.65, "r²SCAN+rVV10 with spin–orbit coupling": -0.4}, "notes_on_the_results": {"caution": ["In HSE06 and the screened hybrid the perfect sheet's own level for trapped electrons is deeper than this one or within 0.2 eV of it, so in this step the defect holds them little better, if at all."]}}], "agreement_of_the_methods": "HSE06, r²SCAN+rVV10 and rev-vdW-DF2 agree on the sign of the formation energy from the elements, and span 0.02 eV, or 6% of the largest. HSE06, screened hybrid, r²SCAN+rVV10 and rev-vdW-DF2 agree on its charge at mid-gap. From the vacuum, the 4 functionals' (+1/0) levels span 0.20 eV, or 5% of HSE06's gap. From the vacuum, the 4 functionals' (0/-1) levels span 0.06 eV, or 2% of HSE06's gap. From the vacuum, the 4 functionals' (-1/-2) levels span 0.28 eV, or 7% of HSE06's gap.", "states": [{"charge": 1, "method": "HSE06", "net_spin_μB": 0, "structure": "One F lies 0.84 Å along the normal and 0.57 Å sideways from a site of O, with 3 Sn at 2.21 and 2.34 (×2) Å. From it, that site's other neighbours are 1 Sn at 3.13 Å. The sheet bends by 0.2 Å across the cell.", "Bader_charges_e": ["F -0.83"], "one_electron_levels_in_the_gap_eV": {"HSE06": ["3.39: empty, 71% on Sn, 24% on O", "3.84: empty, 72% on Sn, 28% on O", "3.93: empty, 70% on Sn, 28% on O"], "r²SCAN+rVV10 with spin–orbit coupling": ["2.75 (×2): empty", "3.24 (×2): empty", "3.34 (×2): empty"]}, "charge_correction_eV": 0.75, "nearest_atoms": ["F 0.00 0.28 -0.96", "Sn 0.00 1.58 0.83", "Sn 0.00 -2.02 1.17", "O 1.71 -1.77 -0.08", "O -1.71 -1.78 -0.08", "Sn -2.25 -0.19 -1.40", "Sn 2.25 -0.19 -1.40", "O -2.07 1.57 -0.11", "O 2.07 1.57 -0.11", "O 0.00 3.36 -0.25"]}, {"charge": 0, "method": "HSE06", "net_spin_μB": 1, "structure": "One F lies 1.41 Å along the normal and 0.22 Å sideways from a site of O, with 2 Sn at 2.21 Å. From it, that site's other neighbours are 2 Sn at 3.02 and 3.21 Å. The sheet bends by 0.2 Å across the cell.", "largest_moments_μB": ["Sn 0.38", "Sn 0.33"], "Bader_charges_e": ["F -0.85"], "one_electron_levels_in_the_gap_eV": {"HSE06": ["1.99: up, filled, 76% on Sn, 20% on O", "3.87: up, empty, 72% on Sn, 27% on O", "3.99: up, empty, 69% on Sn, 31% on O", "0.03: down, filled, 60% on Sn, 40% on O", "3.26: down, empty, 76% on Sn, 21% on O", "3.90: down, empty, 72% on Sn, 27% on O"], "r²SCAN+rVV10 with spin–orbit coupling": ["0.03: filled", "1.81: filled", "2.75: empty", "3.29: empty", "3.33: empty", "3.39: empty"]}, "nearest_atoms": ["F 0.00 0.11 -1.54", "Sn 0.00 -1.70 1.10", "Sn 0.00 1.64 1.07", "Sn 2.20 -0.04 -1.48", "Sn -2.20 -0.04 -1.48", "O -1.81 -1.66 -0.15", "O 1.81 -1.66 -0.15", "O 1.92 1.61 -0.11", "O -1.92 1.61 -0.11"]}, {"charge": -1, "method": "HSE06", "net_spin_μB": 0, "structure": "One F lies 1.58 Å along the normal and 0.29 Å sideways from a site of O, with 2 Sn at 2.18 Å. From it, that site's other neighbours are 2 Sn at 3.22 and 3.36 Å. Of the host's atoms, these have drawn together: Sn–Sn from 3.78 to 3.08 Å. Of the host's atoms, these have drawn apart: O–Sn from 2.22 to 2.85 Å and O–Sn from 2.22 to 2.94 Å. The sheet bends by 0.5 Å across the cell.", "Bader_charges_e": ["F -0.84"], "one_electron_levels_in_the_gap_eV": {"HSE06": ["0.06: filled, 59% on Sn, 41% on O", "2.02: filled, 81% on Sn, 17% on O", "3.79: empty, 72% on Sn, 28% on O"], "r²SCAN+rVV10 with spin–orbit coupling": ["0.09 (×2): filled", "1.93 (×2): filled", "3.27 (×2): empty"]}, "charge_correction_eV": 0.73, "nearest_atoms": ["F 0.00 0.14 -1.73", "Sn 0.00 -1.48 1.22", "Sn 0.00 1.60 1.14", "Sn 2.16 -0.01 -1.50", "Sn -2.16 -0.01 -1.50", "O 1.71 -1.63 -0.18", "O -1.71 -1.63 -0.19", "O 1.83 1.69 -0.18", "O -1.83 1.69 -0.18"], "next_states_found": [{"higher_by_eV": {"HSE06": 0.47}, "net_spin_μB": 2, "structure": "One Sn lies 0.71 Å outwards and 0.72 Å sideways from a site of Sn, with 1 O at 2.21 Å and 1 Sn at 3.23 Å. From it, that site's other neighbours are 2 O at 3.45 and 3.73 Å. One F lies 1.20 Å along the normal and 0.42 Å sideways from a site of O, with 2 Sn at 2.19 Å. From it, that site's other neighbours are 1 Sn at 3.24 Å. Those two sites are 2.22 Å apart. The sheet bends by 0.3 Å across the cell."}]}, {"charge": -2, "method": "HSE06", "net_spin_μB": 1, "structure": "One Sn lies 0.59 Å outwards and 0.71 Å sideways from a site of Sn, with 1 O at 2.24 Å and 2 Sn at 3.05 and 3.09 Å. From it, that site's other neighbours are 2 O at 3.32 and 3.52 Å. One F lies 1.45 Å along the normal and 0.40 Å sideways from a site of O, with 2 Sn at 2.19 Å. From it, that site's other neighbours are 1 Sn at 3.39 Å. Those two sites are 2.21 Å apart. Of the host's atoms, these have drawn apart: O–Sn from 2.22 to 2.71 Å, O–Sn from 2.22 to 2.81 Å and O–Sn from 2.22 to 3.05 Å. The sheet bends by 0.3 Å across the cell.", "largest_moments_μB": ["Sn 0.46", "Sn 0.23"], "Bader_charges_e": ["Sn +0.18", "F -0.84"], "one_electron_levels_in_the_gap_eV": {"HSE06": ["0.01: up, filled, 61% on Sn, 39% on O", "0.05: up, filled, 62% on Sn, 37% on O", "0.18: up, filled, 61% on Sn, 38% on O", "1.83: up, filled, 83% on Sn, 16% on O", "1.95: up, filled, 80% on Sn, 20% on O", "3.69: up, empty, 79% on Sn, 19% on O", "3.92: up, empty, 75% on Sn, 25% on O", "0.01: down, filled, 61% on Sn, 39% on O", "0.07 (×2): down, filled, 62% on Sn, 38% on O", "0.19: down, filled, 61% on Sn, 38% on O", "1.96: down, filled, 83% on Sn, 15% on O", "3.16: down, empty, 79% on Sn, 21% on O", "3.75: down, empty, 80% on Sn, 19% on O"], "r²SCAN+rVV10 with spin–orbit coupling": ["0.03 (×2): filled", "0.11 (×2): filled", "0.20 (×2): filled", "1.70: filled", "1.82: filled", "1.87: filled", "2.72: empty", "3.30: empty"]}, "charge_correction_eV": 2.9, "nearest_atoms": ["Sn 0.43 0.99 1.56", "F -0.19 -0.30 -1.61", "Sn -0.14 -1.99 1.33", "O -1.88 -2.09 -0.03", "Sn 1.98 -0.57 -1.49", "Sn -2.36 -0.59 -1.51", "O 1.77 1.17 -0.23", "O 1.51 -2.15 -0.15", "O -2.45 1.23 -0.45", "O -0.25 3.31 -0.72", "Sn 3.51 1.15 1.26"]}], "lowest_neutral_shapes_of_the_search": [{"method": "r²SCAN+rVV10, roughly, in the small cell", "above_the_lowest_eV": 0.0, "net_spin_μB": 1, "structure": "One F lies 1.34 Å along the normal and 0.19 Å sideways from a site of O, with 2 Sn at 2.20 Å. From it, that site's other neighbours are 4 O at 2.77 (×2) and 2.85 (×2) Å and 2 Sn at 2.97 and 3.18 Å. The sheet bends by 0.2 Å across the cell."}, {"method": "r²SCAN+rVV10, roughly, in the small cell", "above_the_lowest_eV": 0.25, "net_spin_μB": 1, "structure": "One F lies 0.86 Å along the normal and 0.33 Å sideways from a site of O, with 3 Sn at 2.29 and 2.31 (×2) Å. From it, that site's other neighbours are 4 O at 2.58 (×2), 2.91 and 2.96 Å and 1 Sn at 3.33 Å. Of the host's atoms, these have drawn apart: O–Sn from 2.21 to 3.13 Å."}], "run_times": ["r²SCAN+rVV10 single point in our DFT code (64 atoms): 26 s on 4 vCPUs (AMD EPYC).", "r²SCAN+rVV10 rough relaxations of the search, up to eight in turn, in our DFT code, 17 runs (64 atoms): 125 to 2,508 s each on 4 vCPUs (AMD EPYC, Intel Xeon).", "relaxations with a learned potential, and not DFT (64 atoms): 5 s on one shared H100.", "relaxations with the learned potential PET-MAD, and not DFT (64 atoms): 141 s on 16 vCPUs (AMD EPYC).", "r²SCAN+rVV10 single point in our DFT code, 6 runs (100 atoms): 32 to 143 s each on 16 vCPUs (AMD EPYC, Intel Xeon).", "r²SCAN+rVV10 relaxation in our DFT code, 9 runs (100 atoms): 138 to 1,867 s each on 16 vCPUs (AMD EPYC, AMD EPYC 9755, Intel Xeon).", "HSE06 single point in our DFT code (100 atoms): 16 s on one H200.", "HSE06 relaxation in our DFT code, 12 runs (100 atoms): 18 to 96 s each on one H100.", "HSE06 search for a lower electronic state in our DFT code, 4 runs (100 atoms): 35 to 42 s each on one H100.", "r²SCAN+rVV10 search for a lower electronic state in our DFT code, 4 runs (100 atoms): 134 to 634 s each on 16 vCPUs (AMD EPYC, Intel Xeon).", "screened hybrid single point in our DFT code (100 atoms): 31 s on one H200.", "screened hybrid single point with a search for a lower electronic state in our DFT code, 4 runs (100 atoms): 41 to 113 s each on one H100.", "rev-vdW-DF2 single point in our DFT code (100 atoms): 28 s on 16 vCPUs (AMD EPYC).", "rev-vdW-DF2 relaxation with a search for a lower electronic state in our DFT code, 4 runs (100 atoms): 94 to 515 s each on 16 vCPUs (AMD EPYC, Intel Xeon).", "r²SCAN+rVV10 spin–orbit single point in our DFT code (100 atoms): 14 s on one H100.", "r²SCAN+rVV10 spin–orbit single point with a search for a lower electronic state in our DFT code, 4 runs (100 atoms): 12 to 37 s each on one H100."]}